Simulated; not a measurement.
{"formula": "Sr2PdPt3Al4", "space_group": "P-4m2", "property": "orbital make-up of the electronic states", "method": {"name": "r²SCAN, with Löwdin's projections of the states", "program": "our DFT code", "known_error": "In our tests on 61 crystals, our DFT code and VASP agreed within 0.05 eV on a centre and 1 point on a share nine times in ten, but another choice of orbitals often changes a share by 10 to 60% of itself, and typically moves a centre by 0.1 eV, or by 0.3 for an early metal's d and 0.7 for a metal's p."}, "notes": ["Our DFT code projects the states on free atoms' orbitals, made orthogonal by Löwdin's method, and our own script averages over energy, so counts and shares are approximate.", "A shell's centre is the mean energy of the middle 80% of its filled states, over all its element's atoms, and its marks are the means around their 10% and 90% points. Its count includes its share of the bonds, so a formally empty shell has one too.", "Energies are from the Fermi level, and states are counted down to −12 eV, or −17 for Al 3p. A shell may have gaps between its marks, so its centre is a mean and needn't be a level. Weight in a distant band can pull a mark far out, and the centre too.", "Densities of states are of both spins, and are converged to about 5%, except beside narrow peaks and in dips. Those at the Fermi level are averaged over about 0.1 eV, so beside a steep edge they take in its tail.", "The rest of the states lies in shells that aren't named, such as most elements' outer s, or in no orbital, as between the atoms. Most metals' empty p shells aren't projected on, so their neighbours' counts and shares take in part of that weight.", "The empty d shell of Sr is projected on for the shares, and not for the counts.", "The d shell of Sr is wide enough to take in part of the neighbours' states, so its weight at the Fermi level can be too high.", "These states are calculated without spin–orbit coupling, which would split Pt 5d."], "structure": {"cell": {"a": 4.425, "c": 10.093}, "sites": [["Sr", "2g", 0, 0.5, 0.2445], ["Pd", "1a", 0, 0, 0], ["Pt", "1b", 0.5, 0.5, 0], ["Pt", "2g", 0, 0.5, 0.6288], ["Al", "1c", 0.5, 0.5, 0.5], ["Al", "1d", 0, 0, 0.5], ["Al", "2g", 0, 0.5, 0.8806]], "relaxed_in": "r²SCAN", "starting_structure": "a calculated one from the Alexandria database"}, "values": {"filled_shells": {"Pd 4d": {"electrons_per_atom": 9.4, "centre_eV": -3.64, "lower_mark_eV": -5.1, "upper_mark_eV": -2.5}, "Pt 5d": {"electrons_per_atom": 9.2, "centre_eV": -3.77, "lower_mark_eV": -5.1, "upper_mark_eV": -2.6}, "Al 3p": {"electrons_per_atom": 2.2, "centre_eV": -3.22, "lower_mark_eV": -6.3, "upper_mark_eV": -0.4}}, "states_at_the_fermi_level_per_eV_per_atom": 0.47, "mean_states_per_eV_per_atom_in_ranges_from_the_fermi_level": {"−1.5 to 0 eV": 0.36, "−0.3 to 0 eV": 0.47, "0 to 0.3 eV": 0.51, "0 to 1.5 eV": 0.45}, "shares_at_the_fermi_level_percent": {"Al 3p": 43, "Sr 4d": 18, "Pt 5d": 17, "Pd 4d": 5, "the rest": 17}, "states_at_the_fermi_level_per_eV_per_atom_of_its_element": {"Sr 4d": 0.43, "Pd 4d": 0.23, "Pt 5d": 0.26, "Al 3p": 0.5}}, "ground_state": {"method": "r²SCAN", "program": "our DFT code", "energy_above_hull_meV_per_atom": 0, "magnetic_order": "none"}, "notes_on_the_results": {"notes": ["Within 1.5 eV of the Fermi level the density of states, per eV and atom and averaged over about 0.1 eV, is highest (0.53) at +0.55 eV. Within 1.5 eV of the Fermi level it is lowest (0.23) at the lower end of that range."]}, "run_times": {"this_property": ["Our DFT code, r²SCAN single point with density of states, 2 runs (10 atoms, 256 k-points, 1,575-point k-mesh for the density of states): 30 s each on 16 vCPUs (AMD EPYC).", "Of these, the runs added for the analysis of the shells (methods run: r²SCAN) used 8.0 vCPU-minutes.", "Of these, the runs added for the analysis of the Fermi level (methods run: r²SCAN) used 8.0 vCPU-minutes.", "A calculation may also rest on runs that weren't added for it."]}}